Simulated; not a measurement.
{"formula": "VGe2", "space_group": "P6_222", "property": "vacancy", "of": {"defect": "Ge vacancy", "charge": 0}, "method": {"name": "r²SCAN supercell, relaxed in a fixed cell", "program": "dft", "known_error": "In 25 pure metals the vacancy's energy was 0.3 eV from the measured one on average and up to 1.1 eV off; no alloy or metallic compound was checked, and of magnetic compounds only two oxides, whose O vacancies were 0.3 and 0.9 eV too high."}, "notes": ["Those differ slightly, which adds to the error of any difference between the runs, and can by itself fail a check."], "caution": "The crystal's structure or ground state is in some doubt; see the notes after the results.", "values": {"formation_energy_with_its_atom_put_in_its_element_eV": null, "element_as": null, "change_of_net_moment_muB": null}, "structure": {"cell": {"a": 4.775, "c": 6.582}, "sites": [["V", "3c", 0.5, 0, 0], ["Ge", "6i", 0.1662, 0.3324, 0]], "relaxed_in": "r²SCAN", "starting_structure": "a calculated one from the Materials Project"}, "ground_state": {"method": "r²SCAN", "program": "dft", "energy_above_hull_meV_per_atom": 95, "magnetic_order": "ferromagnetic"}, "notes_on_the_results": {"notes": ["Its energy isn't settled. It changes the moments of atoms over 5.4 Å away by up to 0.8 μB, so the supercell has left the crystal's magnetic state. In a supercell of 72 atoms that repeats every 9.6 Å, the calculation gave 0.85 eV for the vacancy, against Ge (space group Fd-3m). The cell's net moment changed by −6.57 μB. A lone vacancy's energy in this crystal may be very different, so nothing here counts as a value. A learned potential (PET-OMat) gave DFT its first guess.", "The remaining notes are on the crystal's structure and ground state.", "Learned potentials relaxed some other structures of this formula and put them higher, and DFT didn't calculate them, so one may still be lower.", "DFT often gives a metal weak moments that the real one lacks, so this one's may not be real."]}, "run_times": {"this_property": ["The learned potential PET-OMat, relaxations of a supercell with a vacancy (71 atoms, 1 defect position): 25 s on 16 vCPUs (AMD EPYC).", "r²SCAN relaxation in a fixed cell, with its SCF unconverged, 2 runs (71 atoms, 18 k-points, spin-polarised): 31 to 48 min each on 16 vCPUs (AMD EPYC).", "r²SCAN relaxation in a fixed cell, 2 runs (71 atoms, 18 k-points, spin-polarised): 3.7 h (4 steps) and 4.7 h (7 steps) on 32 vCPUs (AMD EPYC).", "r²SCAN single point, 2 runs (spin-polarised): 17 s (9 atoms, 1,440 k-points) and 4.7 min (71 atoms, 18 k-points) on 16 vCPUs (AMD EPYC).", "r²SCAN single point (9 atoms, 144 k-points, spin-polarised): 11 s on 4 vCPUs (AMD EPYC).", "r²SCAN single point (71 atoms, 180 k-points, spin-polarised): 12 min on 32 vCPUs (AMD EPYC).", "r²SCAN relaxation in a fixed cell (72 atoms, 18 k-points, spin-polarised, 4 steps): 4.2 min on 16 vCPUs (AMD EPYC).", "Together these used 299 vCPU-hours.", "Its runs, timed or not, include those on the perfect crystal, but not any shared ones behind its element's energy."]}}